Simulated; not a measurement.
{"formula": "CaBi2RhO6", "space_group": "P2_1/c", "property": "electric field gradients and quadrupole couplings", "method": {"name": "r²SCAN", "program": "dft", "known_error": "In our tests on 74 crystals, none a known magnet or with a U, 83 quadrupole couplings lay typically 10% from the measured ones, but small ones can be far off, and in four salts with nearly degenerate d orbitals Fe's Mössbauer splittings were mostly 1.6 to 3 times too large."}, "notes": ["The gradients are for atoms at rest. Vzz is the tensor's principal value of largest size. A coupling is the size of eQVzz/h, for the isotope's tabulated quadrupole moment Q (Stone, IAEA, INDC(NDS)-0833, 2021, and for Bi arXiv:2503.19488). A site's number counts its element's sites in the structure's order. The gradients are calculated with harder PAW data than usual, which can change the gradients at elements other than Bi by about a tenth.", "Spin–orbit coupling is left out, which can move the gradients at and beside Bi. In our tests it moved some heavy elements' by next to nothing, and Bi's in Bi₂Se₃ by over half.", "The gradients are those of the magnetic state, whose order, uneven filling of the orbitals or slight distortion can give a site a gradient or an asymmetry that the structure's symmetry forbids. Where it makes a site's atoms differ, the largest is given. An NQR line leaves out the hyperfine field of that order, which would split it.", "The remaining notes are on the crystal's structure and ground state.", "Without a U, r²SCAN can turn an insulating oxide or halide with moments into a metal.", "The magnetic orders were compared without spin–orbit coupling, which is strong on Rh, and can change which is lowest.", "r²SCAN can give a metal moments that are too large, or that the real one lacks, and can choose the wrong order."], "caution": "Some of these results are doubtful; see the notes after them.", "structure": {"cell": {"a": 5.494, "b": 6.149, "c": 9.741, "beta": 123.62}, "sites": [["Ca", "2a", 0, 0, 0], ["Bi", "4e", 0.2284, 0.0632, 0.7204], ["Rh", "2d", 0.5, 0, 0.5], ["O", "4e", 0.159, 0.07, 0.2719], ["O", "4e", 0.1992, 0.6607, 0.0207], ["O", "4e", 0.3921, 0.2444, 0.0805]], "relaxed_in": "r²SCAN", "starting_structure": "a calculated one from the Alexandria database"}, "values": {"sites": {"Ca": {"Vzz_1e21_V_per_m2": -3.67, "asymmetry": 0.49, "isotope": "43Ca", "quadrupole_coupling_size_MHz": 3.62, "highest_NQR_line_MHz": 0.756}, "Bi": {"Vzz_1e21_V_per_m2": -20.7, "asymmetry": 0.92, "Vzz_axis": "at 18° to its shortest bond (to O)", "isotope": "209Bi", "quadrupole_coupling_size_MHz": 211, "highest_NQR_line_MHz": 32.7}, "Rh": {"Vzz_1e21_V_per_m2": -5.89, "asymmetry": 0.39}, "O1": {"Vzz_1e21_V_per_m2": -5.66, "asymmetry": 0.69, "isotope": "17O", "quadrupole_coupling_size_MHz": 3.5, "highest_NQR_line_MHz": 0.975}, "O2": {"Vzz_1e21_V_per_m2": -5.14, "asymmetry": 0.68, "isotope": "17O", "quadrupole_coupling_size_MHz": 3.18, "highest_NQR_line_MHz": 0.888}, "O3": {"Vzz_1e21_V_per_m2": 4.84, "asymmetry": 0.93, "isotope": "17O", "quadrupole_coupling_size_MHz": 3.0, "highest_NQR_line_MHz": 0.802}}}, "ground_state": {"method": "r²SCAN", "program": "dft", "energy_above_hull_meV_per_atom": 40, "magnetic_order": "ferromagnetic"}, "notes_on_the_results": {"notes": ["By Löwdin's projections, Bi's p orbital along the axis of Vzz holds 0.62 electrons, and the two across it 0.54 each on average. These counts move charge from anions to cations, so they compare only between sites with like neighbours, and to about 0.03 electron. In our tests an imbalance of under 0.2 electron followed the gradient poorly.", "At Ca, Rh, O1, O2 and O3, a coarser mesh of k-points may change the gradient by up to a quarter, or by 0.04 × 10²¹ V/m² where it is small.", "Where the asymmetry is near 1, Vzz's sign and axis say little."]}, "run_times": {"this_property": ["r²SCAN single point with electric field gradients, 2 runs (20 atoms, spin-polarised, 800 eV cutoff): 3.0 min (336 k-points) and 5.4 min (672 k-points) on 16 vCPUs (AMD EPYC).", "r²SCAN single point (20 atoms, 384 k-points, spin-polarised): 2.5 min on 16 vCPUs (AMD EPYC).", "Together these used 2.9 vCPU-hours."]}}